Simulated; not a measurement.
{"formula": "Al2SeS2", "space_group": "C2/m", "property": "band gap", "method": {"name": "HSE06, without phonons or spin–orbit coupling, but for the values that name the coupling", "program": "dft", "known_error": "In our tests on 150 semiconductors to which it gave 1 to 4 eV, HSE06 missed the measured gap by 0.3 eV on average, and was up to about 1 eV too narrow in ionic ones."}, "notes": ["HSE06's band edges were sought on its k-mesh, at points where the ground state's bands lie at or near their edges, and where its own levels pointed to a narrower gap. So a place that symmetry doesn't fix is usually taken from those bands, and is only rough.", "Coordinates of k are in the reciprocal axes of the conventional cell."], "structure": {"cell": {"a": 19.707, "b": 3.573, "c": 6.043, "beta": 93.11}, "sites": [["Al", "4i", 0.1159, 0, 0.4247], ["Al", "4i", 0.3455, 0, 0.9915], ["Se", "4i", 0.2195, 0, 0.2323], ["S", "4i", 0.1094, 0, 0.7897], ["S", "4i", 0.4362, 0, 0.7384]], "relaxed_in": "r²SCAN+rVV10", "starting_structure": "a calculated one from the Alexandria database"}, "values": {"band_gap_eV": 2.87, "gap_type": "indirect", "valence_top_at": "zone-boundary point k = (1, 0, 0)", "conduction_bottom_at": "near k = (0.98, 0.41, 0.01)", "least_direct_gap_eV": 3.09, "least_direct_gap_at": "near k = (0.53, 0, −0.31)", "band_gap_with_spin_orbit_eV": 2.86}, "ground_state": {"method": "r²SCAN+rVV10", "program": "dft", "energy_above_hull_meV_per_atom": 50, "band_gap_eV": 2.45, "magnetic_order": "none"}, "notes_on_the_results": {"notes": ["The gap with spin–orbit coupling is HSE06's, less the 0.01 eV that the coupling takes from the gap in r²SCAN on this structure.", "The remaining notes are on the crystal's structure and ground state.", "Another structure of this formula, one from OQMD in space group I4_1md, lies 30 meV per atom below the crystal."]}, "run_times": {"this_property": ["HSE06 single point with band energies (10 atoms, 64 k-points, bands at 6 k-points): 15 s on 16 vCPUs (AMD EPYC).", "r²SCAN single point, 2 runs (10 atoms): 7 s (60 k-points) and 14 s (225 k-points) on 4 vCPUs (AMD EPYC).", "r²SCAN single point with band energies (10 atoms, 60 k-points, bands at 101 k-points): 8 s on 16 vCPUs (AMD EPYC).", "r²SCAN single point with band energies, 2 runs (10 atoms, 60 k-points): 9 s (bands at 30 k-points) and 13 s (bands at 45 k-points) on 4 vCPUs (AMD EPYC).", "r²SCAN+SOC single point with band energies (10 atoms, 60 k-points, with a search for the band edges over many further k-points): 7 s on 16 vCPUs (AMD EPYC).", "Together these used 11 vCPU-minutes.", "Of these, the runs added for a study of the band edges with spin–orbit coupling (methods run: r²SCAN, r²SCAN+SOC) used 6.9 vCPU-minutes.", "A calculation may also rest on runs that weren't added for it."]}}